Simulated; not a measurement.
{"formula": "ZnSnSb2", "space_group": "I-42d", "property": "point defect", "of": {"defect": "V on Sn's site"}, "method": {"name": "HSE06 supercell at one k-point, with the atoms held where r²SCAN+rVV10 left them after a search in PBEsol, and corrected for its size", "program": "VASP 6.6.1, with our DFT code for the band gap and the permittivities, and pydefect 0.10.1 for the correction", "known_error": "Twelve levels of V to Ni in five semiconductors, none an oxide or halide, lay 0.2 eV too near the valence band on average and up to 0.75."}, "notes": ["Where V has a partly filled d or f shell, its levels are less sure, since its structures and spins are r²SCAN's, and a hybrid too can misplace such a shell.", "Only the nearest neighbours are listed, so longer bonds may be left out.", "The remaining notes are on the crystal's structure and ground state.", "With spin–orbit coupling a gap in r²SCAN+rVV10 is usually too narrow, so it needn't be nearer the real one than the gap without."], "caution": "Some of these results are doubtful; see the notes after them.", "values": {"host_band_gap_eV": 0.57, "stable_charges": [0, -1], "further_charges_may_be_stable": true, "transition_levels": [{"charges": "0/-1", "above_valence_band_eV": null, "below_conduction_band_eV": null}]}, "structure": {"cell": {"a": 6.277, "c": 12.607}, "sites": [["Zn", "4a", 0, 0, 0], ["Sn", "4b", 0, 0, 0.5], ["Sb", "8d", 0.2234, 0.25, 0.125]], "relaxed_in": "r²SCAN+rVV10", "starting_structure": "a calculated one from the Materials Project"}, "ground_state": {"method": "r²SCAN+rVV10", "program": "our DFT code", "energy_above_hull_meV_per_atom": 0, "magnetic_order": "none"}, "notes_on_the_results": {"notes": ["Charges from +1 to −3 were calculated, in a supercell of 48 atoms whose images lie 11.8 Å apart. There, at one mean-value k-point, away from Γ, VASP relaxed 26 defect structures with PBEsol, and then, with r²SCAN+rVV10, the best at each charge that the defect held. A relaxation stops, often at its first step in the second functional, once it is predicted to gain under 4 meV more in the first or 8 meV in the second, and that gain is counted. One that runs out of steps may have up to 50 meV left. The size correction (after Kumagai and Oba) uses a static permittivity of 15.2 to 15.4 by axis, from our DFT code's perturbation theory with r²SCAN. That functional gives this crystal a direct gap of only 0.26 eV, so the permittivity is a rough one, from a coarse k-mesh that avoids the points of high symmetry.", "VASP then ran HSE06 on three of the defect's structures and on the perfect cell, with the atoms held. Those are the states that were stable in r²SCAN or might become so, and the hybrid hasn't tested any other charge. The valence-band top is the perfect cell's highest level, moved by r²SCAN's step from its k-point to the true top, and the gap of 0.6 eV is HSE06's by our DFT code. Spin–orbit coupling is left out, and may narrow that gap by up to a few tenths of an eV.", "As the Fermi level rises through the gap, the defect's charge goes from 0 to −1. (0/−1) isn't settled: at a charge of 0, a further hole may well be held like the one before it, but this method can't show by how much. It isn't known whether the defect can turn positive.", "Counting from the valence-band top, the study from r²SCAN+rVV10's energies, in the same gap, has (0/−1) not settled.", "At a charge of −1, with two unpaired electrons and 87% of the atoms' spin on one V, it has 4 Sb at 2.68 Å, where Sn had 4 Sb at 2.82 Å.", "These further numbers aren't settled. By HSE06's own states, at 0, −1 and −2, (0/−1) lies 0.39 eV inside the valence band.", "The remaining notes are on the crystal's structure and ground state.", "In r²SCAN+rVV10, a gap as narrow as this crystal's is often half the real one, or less."]}, "run_times": {"this_property": ["Our DFT code, r²SCAN single point, 2 runs (8 atoms): 7 s (36 k-points) and 10 s (147 k-points) on 4 vCPUs (AMD EPYC).", "Our DFT code, r²SCAN single point with band energies, 5 runs (8 atoms): from 10 s (75 k-points, bands at 4 k-points) to 23 s (5×5×5 k-mesh, bands at 61 k-points) on 4 vCPUs (AMD EPYC), summing to 68 s.", "Our DFT code, HSE06 single point with band energies, 2 runs (8 atoms, 75 k-points, bands at 3 k-points): 73 s to 1.9 min each on 16 vCPUs (AMD EPYC).", "Our DFT code, r²SCAN DFPT permittivity and Born charges with their ground state (8 atoms, 32 k-points): 4.1 min on 4 vCPUs (AMD EPYC).", "Our DFT code, r²SCAN DFPT Γ-point phonons with their ground state (8 atoms, 32 k-points): 21 min on 4 vCPUs (AMD EPYC).", "pydefect, finite-size charge corrections, 29 runs: 2 to 3 s each on 4 vCPUs, summing to 61 s.", "Its runs, timed or not, include those on the perfect crystal, and the semilocal search for the defect's structures."]}}